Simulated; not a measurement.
{"formula": "HgSe", "space_group": "F-43m", "property": "optical response and colour of a metal", "method": {"name": "r²SCAN+rVV10", "program": "dft", "known_error": "In our tests on 21 metals, its reflectance near 633 nm missed the measured one by 4 percentage points in the median, but by 19 to 28 in copper, TiN and AuAl₂, and in an earlier test by 38 in VN."}, "notes": ["The spectrum is that of independent particles, without local fields or spin–orbit coupling. The free electrons' damping isn't calculated, but taken as 0.1 eV. The transitions between bands are smeared by 0.1 eV, and their lifetimes, which would smooth peaks and dips, are left out.", "A reflectance is a flat surface's at normal incidence, and the colour is that of its mirror reflection in daylight. They and ε are means over polarisations. The film is free-standing and has that mean ε, and the sunlight is AM1.5G. The sphere is far smaller than the wavelength, and a value for a range is a mean over photon energy.", "The remaining notes are on the crystal's structure and ground state.", "A real form can lie above another if it is made at high pressure or temperature. DFT can also misrank two forms, as r²SCAN puts rutile above anatase, and hcp Co above bcc."], "caution": "Some of these results are doubtful; see the notes after them.", "values": {"unscreened_plasma_energy_of_free_electrons_eV": null, "lowest_plasmon_eV": null, "interband_onset_eV": null, "reflectance_percent": {"450 nm": 32, "550 nm": 35, "633 nm": 32, "650 nm": 31}, "permittivity_at_633_nm": {"ε1": 10, "ε2": 5.9}, "interband_ε2": {"0.5 eV": 4.9, "0.75 eV": 4.5, "1 eV": 4.5, "1.25 eV": 4.5, "1.5 eV": 4.7, "2 eV": 6.1, "3 eV": 6.9, "5 eV": 6.1}, "colour_CIELAB": {"L*": 65, "a*": -5, "b*": 3, "C*": 6}, "sunlight_absorbed_by_an_opaque_piece_percent": 69, "daylight_through_a_10_nm_film_percent": 44, "absorption_of_a_small_sphere_in_water_um2_per_um3": {"400 to 700 nm": 13, "700 to 1350 nm": 3.3}, "mean_interband_ε2_from_800_to_2500_nm": 4.6}, "structure": {"cell": {"a": 6.144}, "sites": [["Hg", "4a", 0, 0, 0], ["Se", "4c", 0.25, 0.25, 0.25]], "relaxed_in": "r²SCAN+rVV10", "starting_structure": "a measured one from the Crystallography Open Database"}, "ground_state": {"method": "r²SCAN+rVV10", "program": "dft", "energy_above_hull_meV_per_atom": 24, "magnetic_order": "none"}, "notes_on_the_results": {"notes": ["In this method it is a semimetal, whose few free carriers depend on how the Fermi level is smeared. Their plasma energy comes out about 0.2 eV, which is too rough to count as a value, and the plasmon gets none either.", "Up to 8 eV, the mean ε₂ of the transitions between bands has local peaks of 9.9 at 2.4 eV, 9.0 at 5.3 eV and 9.4 at 7.0 eV. It is already over 1 at 0.3 eV, the lowest energy that is looked at, so no onset is given.", "The absorption of a small sphere of it in water has no strong, clear peak between 0.5 and 5 eV, but rises to 27 μm² per μm³ by 5 eV. The sphere's plasmon needs ε₁ near −3.5 and a small ε₂.", "The remaining notes are on the crystal's structure and ground state.", "The crystal lies 24 meV per atom above another structure of this formula, one from the Materials Project in space group P3_221.", "The ground state's bands, in r²SCAN+rVV10, touch or overlap only slightly, and that functional can close a real gap."]}, "run_times": {"this_property": ["r²SCAN+rVV10 single point with independent-particle optics (2 atoms, 1,024 k-points, 17 empty bands): 41 s on 4 vCPUs (AMD EPYC)."]}}